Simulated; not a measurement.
{"formula": "K2BeSnF6", "space_group": "P1", "property": "relaxed structure and formation energy", "method": {"name": "r²SCAN", "program": "dft", "known_error": "On oxides and halides in our tests, it missed measured formation enthalpies by 0.07 eV per atom and volumes by 1% on average. Its competing phases and elements may have used any of our builds. Put on one zero, their energies agreed within 0.13 meV per atom in nine of ten, but about one magnetic run in fifty ended in another state."}, "notes": ["A learned potential took the relaxation's first steps, and DFT finished it. No distortion of lower symmetry was looked for, except any that an order of spins or orbitals brings, so the crystal may be unstable against one.", "The values with spin–orbit coupling rest on a further run, with no atom moved. All the others leave it out.", "The hull is built from a list of measured and predicted phases of these elements, in the same method. Most of those were relaxed by a learned potential and then loosely by DFT, which in a few left the potential's cell as it was.", "A label such as K1 counts that element's sites, in the structure's order.", "The formation energy is relative to bcc K, hcp Be, grey Sn and F₂ molecules.", "Our list of phases has no other structure of this formula, so none was compared.", "The gap of a halide in r²SCAN is typically 25 to 35% too narrow, by our tests."], "caution": "Some of these results are doubtful; see the notes after them.", "structure": {"cell": {"a": 5.068, "b": 6.213, "c": 7.001, "alpha": 91.21, "beta": 104.41, "gamma": 119.89}, "sites": [["K", "1a", 0, 0, 0], ["K", "1a", 0.4154, 0.2085, 0.6169], ["Be", "1a", 0.2414, 0.6537, 0.8209], ["Sn", "1a", 0.4468, 0.7169, 0.3523], ["F", "1a", 0.1232, 0.8275, 0.3172], ["F", "1a", 0.4611, 0.7948, 0.6847], ["F", "1a", 0.2102, 0.4005, 0.8456], ["F", "1a", 0.4288, 0.8355, 1.0353], ["F", "1a", 0.7945, 1.0812, 0.4309], ["F", "1a", 0.9305, 0.6483, 0.7432]], "relaxed_in": "r²SCAN", "before_relaxation": {"source": "a calculated one from the Alexandria database", "space_group": "P1", "cell": {"a": 5.641, "b": 6.109, "c": 6.396, "alpha": 110.69, "beta": 104.29, "gamma": 109.47}, "sites": [["K", "1a", 0, 0, 0], ["K", "1a", 0.4728, 0.1064, 0.5972], ["Be", "1a", 0.2754, 0.5765, 0.741], ["Sn", "1a", 0.6975, 0.5183, 0.2973], ["F", "1a", 0.0189, 0.703, 0.2154], ["F", "1a", 0.3052, 0.4328, 0.4976], ["F", "1a", 0.3514, 0.4554, 0.9136], ["F", "1a", 0.467, 0.8809, 0.8795], ["F", "1a", 0.7988, 0.8994, 0.5328], ["F", "1a", 0.9639, 0.5342, 0.6636]]}}, "values": {"formation_energy_eV_per_atom": -3.001, "energy_above_hull_meV_per_atom": 52, "cohesive_energy_eV_per_atom": 4.4, "band_gap_eV": 5.19, "gap_is_direct": false, "least_direct_gap_eV": 5.23, "density_g_per_cm3": 2.91, "volume_Å3_per_atom": 18.23, "magnetic_order": "none", "formation_energy_with_spin_orbit_eV_per_atom": -2.998, "band_gap_with_spin_orbit_eV": 5.17, "least_direct_gap_with_spin_orbit_eV": 5.2, "dimensions_of_bonding": 3, "is_polar": true, "nearest_neighbours_Å": {"Be–F": 1.52, "Sn–F": 2.01, "K–F": 2.56}, "neighbours": {"K1": "6 F at 2.56 to 2.79 Å", "K2": "6 F at 2.59 to 2.95 Å [2 more F at 3.41 to 3.48 Å]", "Be": "4 F (2 at 1.52, 1 at 1.58 and 1 at 1.61 Å) [BeF₄ tetrahedron, angles 104 to 116°]", "Sn": "4 F (2 at 2.01 to 2.04 and 2 at 2.34 to 2.35 Å, the nearest two 88° apart) [SnF₄, all to one side, with angles of 78 to 150°]", "F1": "1 Sn at 2.04 Å and 2 K at 2.56 and 2.64 Å", "F2 and F4": "1 Be at 1.58 to 1.61 Å, 1 Sn at 2.34 to 2.35 Å and 2 K at 2.63 to 2.79 Å", "F3 and F6": "1 Be at 1.52 Å and 2 K at 2.56 to 2.66 Å", "F5": "1 Sn at 2.01 Å and 2 K at 2.77 and 2.95 Å"}, "shortest_distances_of_other_pairs_Å": {"K–Be": 3.2, "Be–Sn": 3.56, "K–Sn": 3.63, "K–K": 3.68}, "lowest_mixture_of_other_formulas": [{"formula": "KSn2F5", "space_group": "P1", "share_of_atoms": 0.4, "formation_energy_eV_per_atom": -2.61, "structure_is_from": "the Materials Project"}, {"formula": "K2BeF4", "space_group": "Pnma", "share_of_atoms": 0.35, "formation_energy_eV_per_atom": -3.322, "structure_is_from": "the Materials Project"}, {"formula": "KBeF3", "space_group": "P2_12_12_1", "share_of_atoms": 0.25, "formation_energy_eV_per_atom": -3.383, "structure_is_from": "the Materials Project"}], "energy_above_that_mixture_meV_per_atom": 52}, "notes_on_the_results": {"notes": ["The crystal's relaxation moved far from the starting structure.", "Through its 4 F, Be shares corners with 2 Sn. Through its 4 F, Sn shares corners with 2 Be. That count leaves out K.", "No moments survive from a start with parallel spins.", "The band gap is indirect, from the zone-boundary point k = (0.5, 0, −0.5) to the zone-boundary point k = (0.5, 0, 0). The least direct gap lies at the zone-boundary point k = (0.5, 0, −0.5). Here k is in the reciprocal axes of the conventional cell."]}, "run_times": {"relaxation_and_ground_state": ["The learned potential PET-MAD, first guess at the structure, which DFT may not use (10 atoms): 15 s on 4 vCPUs (AMD EPYC).", "r²SCAN single point, 2 runs (10 atoms): 22 s (64 k-points, spin-polarised) and 23 s (48 k-points) on 4 vCPUs (Intel Xeon).", "r²SCAN single point (10 atoms, 240 k-points): 17 s on 16 vCPUs (Intel Xeon).", "r²SCAN relaxation, 2 runs (10 atoms): 10 s (60 k-points, 2 steps) and 18 s (64 k-points, 19 steps) on 16 vCPUs (Intel Xeon).", "r²SCAN single point with band energies (10 atoms, 60 k-points, bands at 195 k-points): 10 s on 16 vCPUs (Intel Xeon).", "r²SCAN single point with band energies (10 atoms, 60 k-points, bands at 30 k-points): 33 s on 4 vCPUs (Intel Xeon).", "r²SCAN+SOC single point with band energies (10 atoms, 48 k-points, bands at 14 k-points): 8 s on 16 vCPUs (Intel Xeon).", "Together these used 23 vCPU-minutes."]}}